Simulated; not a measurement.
{"material": "Si₀.₂₅Ge₀.₇₅/Si₀.₃₇₅Ge₀.₆₂₅ on Ge(001)", "family": "junctions of silicon, germanium and tin", "design": {"substrate": "Ge", "face": "001", "first": "Si0.25Ge0.75", "second": "Si0.375Ge0.625"}, "junction": "Si₀.₂₅Ge₀.₇₅/Si₀.₃₇₅Ge₀.₆₂₅ on Ge(001)", "substrate": "Ge", "face": "001", "method": "VASP. Each layer is strained to the substrate's lattice and relaxed in r²SCAN+rVV10. Its band edges are HSE06's, plus the shift that spin–orbit coupling gives the valence edge in r²SCAN. A superlattice of the two, relaxed in r²SCAN, lines them up. An alloy's conduction edge is the centre of its lowest unfolded valley. Its valence edge comes from the centre of its cell's three top levels, split again by the standard three-band formula, with its parents' calculated splitting under this strain and the cell's own strength of spin–orbit coupling.", "check_against_measurements": {"summary": "Against 19 measured junctions on (001), the barrier for holes missed by 0.10 eV on average, which passed narrowly. Most were measured by only one laboratory each, 17 have pure silicon as one side, and only three differ in tin, by up to 10%. The four barriers for electrons all join silicon to alloys with at most 35% germanium, so those in germanium-rich or tin alloys are unchecked, as are junctions of germanium with its tin alloys, the (110) face and the gaps.", "properties": {"barrier for holes": {"bar": "met", "least_change_taken_as_resolved": "0.2 eV"}, "barrier for electrons": {"bar": "missed, with only four measured junctions against the six needed, though those were 0.05 eV off on average", "least_change_taken_as_resolved": "0.2 eV"}}}, "limits": "The atoms are at rest and the interfaces abrupt. Each layer is taken as coherent and uniform, whether or not it could be grown so. This method's gaps are mostly too small, by up to about 0.3 eV in cubic III–V compounds, 0.5 in cubic II–VI ones and 0.9 in ZnO, so it can close a narrow gap that is really open. Against the centre of the top levels in cells of 256 atoms, in r²SCAN without spin–orbit coupling, an alloy's valence edge was mostly within 0.04 eV, but up to 0.12 too low in alloys of very unlike anions, whose highest, partly localised level lay up to 0.18 above it. The small cell also mixes the valleys, so the conduction edge can lie 0.3 eV above the cell's lowest level, and is then uncertain by about 0.1.", "definition": "A barrier is the step in energy that a carrier meets in passing from the first layer into the second, as the mean of the superlattice's two interfaces. For electrons it is the second layer's conduction edge less the first's, and for holes the first layer's valence edge less the second's.", "barriers_eV": {"HSE06": {"electrons": -0.137, "holes": 0.052}, "HSE06 with spin–orbit coupling": {"electrons": -0.137, "holes": 0.069}}, "alignment_as_calculated": "of type II, with electrons in the second layer and holes in the first, whose edges lie 0.65 eV apart, though its smaller barrier is near enough to zero for the method's error to change the type", "first_layer": {"material": "Si0.25Ge0.75", "cell": "one special quasirandom structure of 32 atoms", "unstrained_a_by_Vegards_law_A": 5.596, "mean_strain_in_plane_percent": 0.96, "strain_along_growth_axis_percent": -0.87, "mean_tensile_stress_in_plane_GPa": 1.6, "mean_bond_lengths_A": {"Ge–Ge": 2.451, "Si–Ge": 2.413, "Si–Si": 2.377}, "band_gap_eV": {"HSE06": 0.835, "HSE06 with spin–orbit coupling": 0.788}, "HSE06_valleys_above_conduction_edge_eV": {"Δ": [0.2, 0.19, 0.0], "X": [0.34, 0.3, 0.12], "L": [0.14, 0.15, 0.13, 0.16], "Γ": [0.64]}, "splitting_of_top_two_valence_bands_from_its_parents_under_this_strain_eV": 0.097, "small_cells_own_highest_level_above_the_valence_edge_eV": 0.003, "structure_before_relaxing": {"cell_A": [[7.99, 0.0, 0.0], [0.0, 7.99, 0.0], [0.0, 0.0, 11.091]], "symbols": ["Ge", "Ge", "Ge", "Ge", "Si", "Ge", "Ge", "Ge", "Ge", "Ge", "Ge", "Ge", "Si", "Si", "Ge", "Ge", "Ge", "Ge", "Ge", "Si", "Ge", "Ge", "Ge", "Ge", "Ge", "Ge", "Si", "Ge", "Si", "Ge", "Si", "Si"], "positions_A": [[0.0, 0.0, 0.693], [1.998, 0.0, 2.08], [1.998, 1.998, 3.466], [0.0, 1.998, 4.852], [0.0, 0.0, 6.239], [1.998, 0.0, 7.625], [1.998, 1.998, 9.012], [0.0, 1.998, 10.398], [0.0, 3.995, 0.693], [1.998, 3.995, 2.08], [1.998, 5.993, 3.466], [0.0, 5.993, 4.852], [0.0, 3.995, 6.239], [1.998, 3.995, 7.625], [1.998, 5.993, 9.012], [0.0, 5.993, 10.398], [3.995, 0.0, 0.693], [5.993, 0.0, 2.08], [5.993, 1.998, 3.466], [3.995, 1.998, 4.852], [3.995, 0.0, 6.239], [5.993, 0.0, 7.625], [5.993, 1.998, 9.012], [3.995, 1.998, 10.398], [3.995, 3.995, 0.693], [5.993, 3.995, 2.08], [5.993, 5.993, 3.466], [3.995, 5.993, 4.852], [3.995, 3.995, 6.239], [5.993, 3.995, 7.625], [5.993, 5.993, 9.012], [3.995, 5.993, 10.398]]}, "structure_after_relaxing": {"cell_A": [[7.99, 0.0, 0.0], [0.0, 7.99, 0.0], [0.0, 0.0, 11.094]], "symbols": ["Ge", "Ge", "Ge", "Ge", "Si", "Ge", "Ge", "Ge", "Ge", "Ge", "Ge", "Ge", "Si", "Si", "Ge", "Ge", "Ge", "Ge", "Ge", "Si", "Ge", "Ge", "Ge", "Ge", "Ge", "Ge", "Si", "Ge", "Si", "Ge", "Si", "Si"], "positions_A": [[-0.004, -0.005, 0.695], [2.007, -0.004, 2.086], [2.025, 2.002, 3.501], [-0.0, 2.002, 4.911], [-0.008, -0.012, 6.247], [1.978, -0.006, 7.598], [1.993, 2.027, 8.973], [-0.001, 2.006, 10.397], [-0.008, 4.001, 0.701], [2.003, 4.001, 2.079], [1.994, 5.99, 3.486], [-0.024, 5.988, 4.883], [0.017, 4.006, 6.267], [2.003, 4.0, 7.579], [2.024, 5.962, 8.988], [-0.023, 5.984, 10.367], [4.001, -0.035, 0.664], [5.984, -0.027, 2.116], [5.966, 2.007, 3.509], [3.996, 2.028, 4.887], [4.003, 0.02, 6.219], [6.013, -0.028, 7.628], [5.997, 2.002, 8.996], [3.996, 2.001, 10.387], [4.006, 4.03, 0.669], [5.988, 4.023, 2.111], [5.995, 5.985, 3.493], [4.017, 5.962, 4.861], [3.976, 3.977, 6.241], [5.985, 4.021, 7.605], [5.967, 5.987, 9.01], [4.018, 5.989, 10.359]]}}, "second_layer": {"material": "Si0.375Ge0.625", "cell": "one special quasirandom structure of 32 atoms", "unstrained_a_by_Vegards_law_A": 5.568, "mean_strain_in_plane_percent": 1.47, "strain_along_growth_axis_percent": -1.3, "mean_tensile_stress_in_plane_GPa": 2.4, "mean_bond_lengths_A": {"Ge–Ge": 2.454, "Si–Ge": 2.413, "Si–Si": 2.381}, "band_gap_eV": {"HSE06": 0.75, "HSE06 with spin–orbit coupling": 0.719}, "HSE06_valleys_above_conduction_edge_eV": {"Δ": [0.29, 0.29, 0.0], "X": [0.38, 0.39, 0.14], "L": [0.34, 0.31, 0.33, 0.33], "Γ": [1.02]}, "splitting_of_top_two_valence_bands_from_its_parents_under_this_strain_eV": 0.155, "small_cells_own_highest_level_above_the_valence_edge_eV": 0.0, "structure_before_relaxing": {"cell_A": [[7.99, 0.0, 0.0], [0.0, 7.99, 0.0], [0.0, 0.0, 10.984]], "symbols": ["Si", "Ge", "Ge", "Ge", "Ge", "Ge", "Si", "Ge", "Si", "Ge", "Si", "Ge", "Ge", "Ge", "Ge", "Ge", "Si", "Si", "Si", "Ge", "Ge", "Ge", "Ge", "Si", "Si", "Ge", "Ge", "Si", "Ge", "Si", "Ge", "Si"], "positions_A": [[0.0, 0.0, 0.686], [1.998, 0.0, 2.06], [1.998, 1.998, 3.432], [0.0, 1.998, 4.806], [0.0, 0.0, 6.179], [1.998, 0.0, 7.552], [1.998, 1.998, 8.925], [0.0, 1.998, 10.298], [0.0, 3.995, 0.686], [1.998, 3.995, 2.06], [1.998, 5.993, 3.432], [0.0, 5.993, 4.806], [0.0, 3.995, 6.179], [1.998, 3.995, 7.552], [1.998, 5.993, 8.925], [0.0, 5.993, 10.298], [3.995, 0.0, 0.686], [5.993, 0.0, 2.06], [5.993, 1.998, 3.432], [3.995, 1.998, 4.806], [3.995, 0.0, 6.179], [5.993, 0.0, 7.552], [5.993, 1.998, 8.925], [3.995, 1.998, 10.298], [3.995, 3.995, 0.686], [5.993, 3.995, 2.06], [5.993, 5.993, 3.432], [3.995, 5.993, 4.806], [3.995, 3.995, 6.179], [5.993, 3.995, 7.552], [5.993, 5.993, 8.925], [3.995, 5.993, 10.298]]}, "structure_after_relaxing": {"cell_A": [[7.99, 0.0, 0.0], [0.0, 7.99, 0.0], [0.0, 0.0, 10.991]], "symbols": ["Si", "Ge", "Ge", "Ge", "Ge", "Ge", "Si", "Ge", "Si", "Ge", "Si", "Ge", "Ge", "Ge", "Ge", "Ge", "Si", "Si", "Si", "Ge", "Ge", "Ge", "Ge", "Si", "Si", "Ge", "Ge", "Si", "Ge", "Si", "Ge", "Si"], "positions_A": [[-0.025, 0.001, 0.714], [2.009, -0.031, 2.034], [2.001, 2.001, 3.412], [-0.035, 1.997, 4.776], [0.004, 0.003, 6.19], [2.011, 0.027, 7.591], [2.029, 1.995, 8.975], [0.024, 1.998, 10.331], [0.003, 3.995, 0.7], [2.009, 4.027, 2.033], [2.027, 5.989, 3.433], [0.023, 5.992, 4.783], [-0.027, 3.991, 6.207], [2.012, 3.968, 7.59], [2.024, 5.996, 8.983], [-0.013, 5.992, 10.356], [4.021, 0.004, 0.665], [5.982, 0.026, 2.026], [5.989, 1.972, 3.383], [4.031, 1.997, 4.773], [3.991, -0.024, 6.152], [5.979, -0.008, 7.568], [5.961, 2.026, 8.946], [3.973, 1.999, 10.33], [3.991, 3.992, 0.651], [5.981, 3.968, 2.026], [5.963, 6.02, 3.405], [3.974, 5.992, 4.779], [4.023, 4.019, 6.168], [5.98, 4.003, 7.566], [5.964, 5.964, 8.953], [4.007, 5.992, 10.352]]}}, "superlattice_before_relaxing": {"cell_A": [[7.99, 0.0, 0.0], [0.0, 7.99, 0.0], [0.0, 0.0, 33.128]], "symbols": ["Ge", "Ge", "Ge", "Ge", "Si", "Ge", "Ge", "Ge", "Ge", "Ge", "Ge", "Ge", "Si", "Si", "Ge", "Ge", "Ge", "Ge", "Ge", "Si", "Ge", "Ge", "Ge", "Ge", "Ge", "Ge", "Si", "Ge", "Si", "Ge", "Si", "Si", "Ge", "Ge", "Ge", "Ge", "Ge", "Ge", "Ge", "Ge", "Ge", "Ge", "Ge", "Si", "Ge", "Ge", "Si", "Ge", "Si", "Ge", "Ge", "Ge", "Ge", "Ge", "Si", "Ge", "Si", "Ge", "Si", "Ge", "Ge", "Ge", "Ge", "Ge", "Si", "Si", "Si", "Ge", "Ge", "Ge", "Ge", "Si", "Si", "Ge", "Ge", "Si", "Ge", "Si", "Ge", "Si", "Si", "Ge", "Ge", "Ge", "Si", "Ge", "Si", "Ge", "Si", "Si", "Si", "Ge", "Si", "Ge", "Ge", "Si"], "positions_A": [[7.986, 7.985, 0.695], [2.007, 7.986, 2.086], [2.025, 2.002, 3.501], [7.99, 2.002, 4.911], [7.983, 7.978, 6.247], [1.978, 7.985, 7.598], [1.993, 2.027, 8.973], [7.99, 2.006, 10.397], [7.982, 4.001, 0.701], [2.003, 4.001, 2.079], [1.994, 5.99, 3.486], [7.967, 5.988, 4.883], [0.017, 4.006, 6.267], [2.003, 4.0, 7.579], [2.024, 5.962, 8.988], [7.967, 5.984, 10.367], [4.001, 7.955, 0.664], [5.984, 7.964, 2.116], [5.966, 2.007, 3.509], [3.996, 2.028, 4.887], [4.003, 0.02, 6.219], [6.013, 7.963, 7.628], [5.997, 2.002, 8.996], [3.996, 2.001, 10.387], [4.006, 4.03, 0.669], [5.988, 4.023, 2.111], [5.995, 5.985, 3.493], [4.017, 5.962, 4.861], [3.976, 3.977, 6.241], [5.985, 4.021, 7.605], [5.967, 5.987, 9.01], [4.018, 5.989, 10.359], [7.986, 7.985, 11.79], [2.007, 7.986, 13.18], [2.025, 2.002, 14.595], [7.99, 2.002, 16.006], [7.982, 4.001, 11.796], [2.003, 4.001, 13.174], [1.994, 5.99, 14.58], [7.967, 5.988, 15.977], [4.001, 7.955, 11.758], [5.984, 7.964, 13.21], [5.966, 2.007, 14.603], [3.996, 2.028, 15.982], [4.006, 4.03, 11.764], [5.988, 4.023, 13.205], [5.995, 5.985, 14.587], [4.017, 5.962, 15.955], [7.965, 0.001, 17.355], [2.009, 7.959, 18.675], [2.001, 2.001, 20.054], [7.955, 1.997, 21.418], [0.004, 0.003, 22.832], [2.011, 0.027, 24.233], [2.029, 1.995, 25.616], [0.024, 1.998, 26.973], [0.003, 3.995, 17.341], [2.009, 4.027, 18.675], [2.027, 5.989, 20.075], [0.023, 5.992, 21.424], [7.963, 3.991, 22.849], [2.012, 3.968, 24.232], [2.024, 5.996, 25.625], [7.977, 5.992, 26.998], [4.021, 0.004, 17.307], [5.982, 0.026, 18.668], [5.989, 1.972, 20.024], [4.031, 1.997, 21.415], [3.991, 7.966, 22.793], [5.979, 7.982, 24.21], [5.961, 2.026, 25.587], [3.973, 1.999, 26.972], [3.991, 3.992, 17.292], [5.981, 3.968, 18.668], [5.963, 6.02, 20.047], [3.974, 5.992, 21.421], [4.023, 4.019, 22.81], [5.98, 4.003, 24.208], [5.964, 5.964, 25.595], [4.007, 5.992, 26.994], [7.965, 0.001, 28.346], [2.009, 7.959, 29.666], [2.001, 2.001, 31.045], [7.955, 1.997, 32.409], [0.003, 3.995, 28.332], [2.009, 4.027, 29.666], [2.027, 5.989, 31.066], [0.023, 5.992, 32.415], [4.021, 0.004, 28.297], [5.982, 0.026, 29.659], [5.989, 1.972, 31.015], [4.031, 1.997, 32.406], [3.991, 3.992, 28.283], [5.981, 3.968, 29.659], [5.963, 6.02, 31.038], [3.974, 5.992, 32.411]]}, "superlattice_after_relaxing": {"cell_A": [[7.99, 0.0, 0.0], [0.0, 7.99, 0.0], [0.0, 0.0, 33.128]], "symbols": ["Ge", "Ge", "Ge", "Ge", "Si", "Ge", "Ge", "Ge", "Ge", "Ge", "Ge", "Ge", "Si", "Si", "Ge", "Ge", "Ge", "Ge", "Ge", "Si", "Ge", "Ge", "Ge", "Ge", "Ge", "Ge", "Si", "Ge", "Si", "Ge", "Si", "Si", "Ge", "Ge", "Ge", "Ge", "Ge", "Ge", "Ge", "Ge", "Ge", "Ge", "Ge", "Si", "Ge", "Ge", "Si", "Ge", "Si", "Ge", "Ge", "Ge", "Ge", "Ge", "Si", "Ge", "Si", "Ge", "Si", "Ge", "Ge", "Ge", "Ge", "Ge", "Si", "Si", "Si", "Ge", "Ge", "Ge", "Ge", "Si", "Si", "Ge", "Ge", "Si", "Ge", "Si", "Ge", "Si", "Si", "Ge", "Ge", "Ge", "Si", "Ge", "Si", "Ge", "Si", "Si", "Si", "Ge", "Si", "Ge", "Ge", "Si"], "positions_A": [[7.98, 7.992, 0.709], [2.005, 8.001, 2.093], [2.023, 2.008, 3.513], [7.985, 2.004, 4.916], [7.982, 7.977, 6.246], [1.976, 7.985, 7.599], [1.991, 2.031, 8.971], [7.992, 2.012, 10.4], [7.976, 3.992, 0.674], [1.997, 3.986, 2.064], [1.99, 5.984, 3.47], [7.969, 5.985, 4.883], [0.016, 4.007, 6.27], [2.002, 4.0, 7.577], [2.023, 5.959, 8.988], [7.967, 5.98, 10.369], [4.003, 7.957, 0.682], [5.983, 7.957, 2.13], [5.965, 2.012, 3.506], [3.997, 2.032, 4.89], [4.002, 0.019, 6.217], [6.012, 7.961, 7.629], [5.997, 2.004, 8.997], [3.992, 2.004, 10.386], [4.007, 4.026, 0.661], [5.991, 4.03, 2.102], [5.996, 5.981, 3.5], [4.012, 5.959, 4.856], [3.975, 3.979, 6.242], [5.983, 4.024, 7.606], [5.967, 5.986, 9.012], [4.017, 5.987, 10.356], [7.988, 7.985, 11.782], [2.008, 7.981, 13.173], [2.032, 1.989, 14.593], [7.995, 1.991, 15.991], [7.984, 4.002, 11.812], [2.011, 4.006, 13.194], [2.0, 6.003, 14.6], [7.949, 6.002, 15.971], [3.998, 7.954, 11.749], [5.983, 7.966, 13.193], [5.961, 1.993, 14.603], [3.994, 1.99, 15.993], [4.003, 4.032, 11.766], [5.981, 4.021, 13.214], [5.99, 5.999, 14.574], [4.036, 6.002, 15.974], [7.963, -0.007, 17.353], [2.005, 7.958, 18.676], [1.995, 2.006, 20.045], [7.958, 1.998, 21.423], [0.008, 0.001, 22.832], [2.013, 0.027, 24.236], [2.03, 1.995, 25.618], [0.025, 2.0, 26.973], [-0.005, 4.004, 17.321], [2.005, 4.029, 18.657], [2.028, 5.986, 20.069], [0.027, 5.989, 21.424], [7.966, 3.992, 22.852], [2.013, 3.968, 24.235], [2.025, 5.995, 25.628], [7.977, 5.991, 27.0], [4.026, 0.023, 17.331], [5.988, 0.026, 18.678], [5.996, 1.973, 20.029], [4.028, 1.998, 21.408], [3.989, 7.966, 22.791], [5.98, 7.98, 24.208], [5.962, 2.026, 25.586], [3.974, 2.0, 26.97], [4.003, 3.974, 17.298], [5.988, 3.968, 18.672], [5.964, 6.018, 20.05], [3.973, 5.99, 21.419], [4.022, 4.018, 22.809], [5.98, 4.002, 24.208], [5.963, 5.962, 25.596], [4.007, 5.99, 26.995], [7.965, 0.002, 28.343], [2.011, 7.961, 29.657], [2.005, 1.991, 31.05], [7.949, 1.985, 32.403], [0.006, 3.994, 28.336], [2.011, 4.024, 29.675], [2.029, 5.999, 31.061], [0.021, 6.004, 32.405], [4.022, 0.005, 28.292], [5.98, 0.026, 29.652], [5.984, 1.967, 31.012], [4.035, 1.988, 32.418], [3.99, 3.991, 28.286], [5.981, 3.966, 29.658], [5.962, 6.022, 31.029], [3.977, 6.0, 32.407]]}, "run_times": ["r²SCAN+rVV10 relaxation of a strained layer in VASP, 2 runs (32 atoms): 1,155 to 1,734 s each on 16 vCPUs (AMD EPYC, Intel Xeon).", "r²SCAN and HSE06 levels of a strained layer in VASP, 2 runs (32 atoms): 1,655 to 2,785 s each on 16 vCPUs (AMD EPYC, Intel Xeon).", "r²SCAN levels of a strained layer, without and with spin–orbit coupling, in VASP, 2 runs (32 atoms): 476 to 670 s each on 16 vCPUs (AMD EPYC).", "r²SCAN relaxation of the superlattice in VASP (96 atoms): 956 s on 60 vCPUs (AMD EPYC)."]}